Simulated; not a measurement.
{"formula": "SrF2", "space_group": "P-62m", "property": "lattice thermal conductivity", "of": {"temperature_K": 600}, "method": {"name": "the phonons' Boltzmann equation with three-phonon, four-phonon and isotope scattering, and wave-like tunnelling between branches, on forces from r²SCAN", "program": "The DFT code, phono3py 4.13 and FourPhonon 1.3, with our own scripts for the force constants", "known_error": "In our tests near 300 K, some in PBEsol, crystals that were too anharmonic for this method or had imaginary modes came out at 0.3 to 4 times the measured value."}, "notes": ["An element's sites are numbered in the order in which the structure lists them.", "Wavevectors q are in the reciprocal axes of the conventional cell.", "The remaining notes are on the crystal's structure and ground state.", "The gap of a halide in r²SCAN is typically 25 to 35% too narrow, by our tests."], "caution": "Some of these results are doubtful; see the notes after them.", "structure": {"cell": {"a": 6.384, "c": 3.709}, "sites": [["Sr", "1a", 0, 0, 0], ["Sr", "2d", "1/3", "2/3", 0.5], ["F", "3f", 0.4131, 0, 0], ["F", "3g", 0.7432, 0, 0.5]], "relaxed_in": "r²SCAN", "starting_structure": "a calculated one from the Open Quantum Materials Database"}, "values": {"conductivity_W_per_m_K": null}, "ground_state": {"method": "r²SCAN", "program": "dft", "energy_above_hull_meV_per_atom": 33, "magnetic_order": "none"}, "notes_on_the_results": {"notes": ["The conductivity isn't settled, since at 600 K the calculated widths of its phonons are on average 12.8% of their frequencies, and we trust this perturbation theory only up to 8%. Without four-phonon scattering, whose calculated rates are unsure once they are so high, the mean width would be 8.4%. The fitted force constants give no imaginary phonon.", "The solution itself came to 1.19 W/(m K), as a mean over directions. That and the figures below may be far off, and count as no values. In our tests, crystals that were too anharmonic mostly came out at 0.4 to 0.9 times their measured conductivities, but CuI at 4 times. The force constants were fitted to the forces in 100 randomly displaced supercells, with Born charges found by perturbation theory with r²SCAN.", "By direction, the solution came to 1.15 W/(m K) in the plane of a and b, and 1.26 along c.", "The heat capacity is 2.78 MJ/(m³ K). In displacements as large as classical thermal motion's, the cubic forces are 27% of the harmonic ones. The strongest bonds set that figure, which says little of a loosely held atom. Over all the modes, most of which carry little heat, the phonons' widths are on average 12.8% of their frequencies, and would be 8.4% without four-phonon scattering. Four-phonon collisions make 22% of the scattering of those that carry the heat.", "Half of the heat is carried by phonons below 63 cm⁻¹, and nine tenths below 278, in a spectrum that reaches 414. Half is carried by free paths of over 3.4 nm, in modes that hold 1.1% of the heat capacity. Half is carried by phonons that are faster than 2.8 km/s, and half by those that live longer than 1.0 ps. These medians follow whichever modes still carry the heat, so more scattering can raise them.", "By frequency, in steps of 50 cm⁻¹ from zero, the shares of the heat are 42, 28, 12, 3, 4, 4 and 4%, with 4% above 350. By branch, counted from the lowest at each wavevector, the first 6 carry 16, 30, 18, 8, 3 and 3%, and the other 21 together 23%.", "These are the 8 modes with the largest shares of the heat on this mesh of 1,215 wavevectors, each with its number of equivalent wavevectors, its frequency, speed and lifetime, and their joint share: branch 2 at q = (1/9, 0, 1/15), ×12, 26 cm⁻¹, 2.9 km/s, 11 ps, 6.4%; branch 3 at q = (1/9, 0, 0), ×6, 36 cm⁻¹, 5.2 km/s, 5.2 ps, 5.9%; branch 2 at q = (1/9, 0, 0), ×6, 20 cm⁻¹, 3.0 km/s, 13 ps, 5.0%; branch 3 at q = (1/9, 0, 1/15), ×12, 47 cm⁻¹, 5.0 km/s, 1.9 ps, 3.4%; branch 1 at q = (1/9, 0, 1/15), ×12, 26 cm⁻¹, 2.8 km/s, 4.9 ps, 2.7%; branch 3 at q = (0, 0, 1/15), ×2, 32 cm⁻¹, 5.2 km/s, 7.4 ps, 2.7%; branch 1 at q = (1/9, 0, 0), ×6, 19 cm⁻¹, 2.8 km/s, 7.3 ps, 2.3%; branch 2 at q = (1/9, 1/9, 2/15), ×12, 49 cm⁻¹, 2.9 km/s, 3.3 ps, 1.4%. The modes nearest Γ also stand for the longer waves that the mesh misses, so their shares, and those of the lowest frequencies, depend on the mesh. The four-phonon rates are sampled at random, so the lifetime and share of a mode that is scattered mostly that way can be far off.", "It would be 19% higher without four-phonon scattering, the same with one isotope of each element, and the same by relaxation times, which treat every collision as resisting the flow. Tunnelling between modes gives 41% of it, or 0.49 W/(m K), which is left out of the shares of the heat above. Our own correction for the longest sound waves, which phono3py's mesh samples poorly, gives 7% of the conductivity. In grains of 100 nm, whose walls scatter every phonon, it is 1.12 W/(m K), or 94% as much. That includes 0.49 W/(m K) of tunnelling, which was calculated again with the walls' scattering added to the modes' widths. Of the heat in those grains, tunnelling aside, half is carried below 70 cm⁻¹ and nine tenths below 291, and the lowest three branches carry 60%. With tunnelling, the conductivity within such a grain is 1.08 W/(m K) along a, 1.08 along b and 1.19 along c. Tunnelling isn't calculated again for the mean values without four-phonon scattering and with one isotope of each element, but is held at 0.49 W/(m K).", "By the fitted force constants, the lowest optical mode at Γ is 64 cm⁻¹, moving the atoms mostly along c, with 100% of its kinetic energy on Sr (100% on Sr2); and the lowest mode of the waves that double the cell, at M, is 61 cm⁻¹, moving the atoms mostly along c, with 94% of its kinetic energy on Sr (89% on Sr2). A mode can be low because its atoms are heavy, so these shares needn't show which atom is held most loosely.", "At 600 K its phonons are strongly damped. Heat then also shifts their frequencies, which is left out, and can change the value by a third or more.", "A separate calculation of its harmonic spectrum, by frozen waves, found no imaginary mode at its own wavevectors.", "The remaining notes are on the crystal's structure and ground state.", "The crystal lies 33 meV per atom above another structure of this formula, a measured one (COD 9009043) in space group Fm-3m."]}, "run_times": {"this_property": ["Drawing of randomly displaced supercells: 1 s on 4 vCPUs (Intel Xeon).", "r²SCAN single point, 104 runs: from 6 s (27 atoms, 8 k-points) to 33 s (45 atoms, 2×2×2 k-mesh) on 4 vCPUs (Intel Xeon), summing to 22 min.", "r²SCAN DFPT permittivity and Born charges with their ground state (9 atoms, 96 k-points, further k-points of its own for the field's response): 13 s on 4 vCPUs (Intel Xeon).", "phono3py and FourPhonon, phonon Boltzmann transport with three-phonon scattering and randomly sampled four-phonon processes, after a fit of force constants to given forces (9 atoms, 1,215 three-phonon q-points): 3.5 min on 16 vCPUs (AMD EPYC).", "Together these used 2.4 vCPU-hours."]}}